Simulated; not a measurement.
{"formula": "As2S3", "space_group": "P2_1/c", "property": "sound speeds, the Debye temperature, and rough estimates of the thermal conductivity", "method": {"name": "Christoffel's equation for sound, starting from the crystal as relaxed in vdW-DF2", "program": "VASP 6.6.1", "run_in": "vdW-DF2", "by_quantity": ["Debye temperature, longitudinal speed of sound, transverse speed of sound: vdW-DF2, from the elastic constants"], "in_general": "The elastic constants, from strained cells in the ground state's own method, give the speeds and the Debye temperature. Cahill's model gives the conductivity of a glass, and Slack's formula a rough one for the crystal, with no scattering calculated and the anharmonicity guessed from Poisson's ratio. In our test on 51 measured crystals, with r²SCAN's elastic constants, Slack's was typically off by a factor of 2.6, either way. The ground state's own program gives the stresses. Our own scripts fit the elastic constants to them, and apply the published formulas."}, "caution": "Some of these results are doubtful; see the notes after them.", "structure": {"cell": {"a": 4.579, "b": 10.212, "c": 12.669, "beta": 110.81}, "sites": [["As", "4e", 0.0903, 0.3149, 0.2336], ["As", "4e", 0.3765, 0.1783, 0.0193], ["S", "4e", 0.0523, 0.7187, 0.1209], ["S", "4e", 0.1725, 0.1129, 0.1583], ["S", "4e", 0.3904, 0.6241, 0.9022]], "relaxed_in": "vdW-DF2", "starting_structure": "a measured one from the Crystallography Open Database"}, "values": {"longitudinal_sound_speed_of_a_polycrystal_in_km/s": 2.88, "shear_sound_speed_of_a_polycrystal_in_km/s": 1.53, "Debye_mean_of_the_sound_speeds_in_km/s": 1.52, "highest_sound_speed_in_any_direction_in_km/s": 4.77, "lowest_sound_speed_in_any_direction_in_km/s": 0.62, "acoustic_impedance_of_a_polycrystal_in_MRayl": 8.5, "Debye_temperature_from_the_elastic_constants_in_K": 150, "least_lattice_thermal_conductivity_at_300_K_by_Cahill's_model_in_W/(m_K)": 0.35, "lattice_thermal_conductivity_at_300_K_by_Slack's_formula_in_W/(m_K)": 0.2}, "notes_on_the_results": {"notes": ["Sound, from the elastic constants by VASP's vdW-DF2: in a polycrystal 2.88 km/s lengthwise and 1.53 in shear, from a bulk modulus of 15.2 GPa, a shear modulus of 6.9 GPa and a density of 2.95 g/cm³. Its acoustic impedance is 8.5 MRayl.", "The three waves' speeds in km/s are 2.67, 2.42 and 0.62 along a; 2.53, 1.55 and 0.62 along b; 4.66, 2.24 and 1.44 along c. Over all directions they range from 0.62 to 4.77.", "Debye temperature: 150 K, from a mean speed of 1.52 km/s, which is over the single crystal's directions and weights the slowest waves most.", "Cahill's model gives 0.35 W/(m K) at 300 K for the conductivity that its lattice would have as a glass, which is roughly the least that it could have.", "Slack's formula gives 0.22 W/(m K) at 300 K, for 20 atoms in the primitive cell and a Grüneisen parameter of 1.79, which is only guessed from Poisson's ratio, 0.30. No scattering of phonons was calculated. That is under the value for a glass, so one of the two estimates has failed here."]}, "run_times": {"this_calculation": ["The learned potential PET-OMat, finite-difference Hessian to precondition DFT's relaxation, 9 runs (20 atoms): 10 to 15 s each on 4 vCPUs (AMD EPYC), summing to 1.9 min.", "VASP, vdW-DF2 relaxation in a fixed cell for the elastic constants, 9 runs (20 atoms, 40 k-points): from 5.4 min (4 steps) to 13 min (7 steps) on 32 vCPUs, summing to 84 min.", "Together these used 45 vCPU-hours."]}}